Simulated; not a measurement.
{"formula": "Mg(HSeO3)2", "space_group": "P2_1/c", "property": "shifts of the vibrations at Γ with pressure", "method": {"name": "harmonic modes at Γ, from force constants by perturbation theory in r²SCAN, in cells with 2% less and more volume, with the shape and atoms relaxed", "program": "The DFT code, with our own scripts for the modes and their slopes", "known_error": "In our tests on 14 insulators without moments, half of 62 measured slopes, all under 10 cm⁻¹ per GPa, were met within 0.4, and nine in ten within 1.1."}, "notes": ["A Grüneisen parameter is −d ln ν/d ln V, and a slope is that times the frequency over the bulk modulus, both at zero pressure and 0 K.", "In our tests, two codes' Grüneisen parameters differed by up to 0.15 for lines above 170 cm⁻¹, and mostly by up to 0.4 for those from 90 to 150, and none under 90 was compared. For a line near 90 cm⁻¹ that pressure softens fast, they were −5.9 and −4.4.", "Polar modes are taken at their transverse frequencies.", "The cell's angles change too, so the axes' changes needn't add up to the volume's.", "The remaining notes are on the crystal's structure and ground state.", "The gap in r²SCAN is typically 20 to 30% too narrow, by our tests."], "values": {"highest_mode_slope_cm-1_per_GPa": -58.4, "highest_mode_gruneisen_parameter": -0.82, "least_gruneisen_parameter_of_modes_from_50_cm-1": -0.96, "modes": [{"frequency_cm-1": 76, "symmetry": "Ag", "allowed_in": "Raman", "gruneisen_parameter": 1.8, "slope_cm-1_per_GPa": 3.2, "kinetic_energy_and_motion": "O 65%, Se 34%"}, {"frequency_cm-1": 77, "symmetry": "Bg", "allowed_in": "Raman", "gruneisen_parameter": 1.6, "slope_cm-1_per_GPa": 2.9, "kinetic_energy_and_motion": "Se 54%, O 46%; shifts HSeO₃ groups"}, {"frequency_cm-1": 80, "symmetry": "Au", "allowed_in": "infrared", "gruneisen_parameter": 1.5, "slope_cm-1_per_GPa": 2.9, "kinetic_energy_and_motion": "Se 58%, O 34%; shifts HSeO₃ groups"}, {"frequency_cm-1": 88, "symmetry": "Ag", "allowed_in": "Raman", "gruneisen_parameter": 2.4, "slope_cm-1_per_GPa": 5.2, "kinetic_energy_and_motion": "Se 65%, O 35%; shifts HSeO₃ groups"}, {"frequency_cm-1": 103, "symmetry": "Bu", "allowed_in": "infrared", "gruneisen_parameter": 0.9, "slope_cm-1_per_GPa": 2.2, "kinetic_energy_and_motion": "Se 56%, O 37%; shifts HSeO₃ groups"}, {"frequency_cm-1": 109, "symmetry": "Bg", "allowed_in": "Raman", "gruneisen_parameter": 1.8, "slope_cm-1_per_GPa": 4.6, "kinetic_energy_and_motion": "Se 64%, O 36%; shifts HSeO₃ groups"}, {"frequency_cm-1": 120, "symmetry": "Ag", "allowed_in": "Raman", "gruneisen_parameter": 2.3, "slope_cm-1_per_GPa": 6.7, "kinetic_energy_and_motion": "O 63%, Se 36%; turns HSeO₃ groups"}, {"frequency_cm-1": 124, "symmetry": "Au", "allowed_in": "infrared", "gruneisen_parameter": 0.8, "slope_cm-1_per_GPa": 2.4, "kinetic_energy_and_motion": "Se 63%, O 35%; shifts HSeO₃ groups"}, {"frequency_cm-1": 126, "symmetry": "Bu", "allowed_in": "infrared", "gruneisen_parameter": 0.7, "slope_cm-1_per_GPa": 2.2, "kinetic_energy_and_motion": "O 69%, Mg 17%; turns HSeO₃ groups"}, {"frequency_cm-1": 139, "symmetry": "Bg", "allowed_in": "Raman", "gruneisen_parameter": 1.2, "slope_cm-1_per_GPa": 4.2, "kinetic_energy_and_motion": "Se 60%, O 39%; shifts HSeO₃ groups"}, {"frequency_cm-1": 152, "symmetry": "Au", "allowed_in": "infrared", "gruneisen_parameter": 1.1, "slope_cm-1_per_GPa": 4.2, "kinetic_energy_and_motion": "O 82%, Se 16%; turns HSeO₃ groups"}, {"frequency_cm-1": 160, "symmetry": "Ag", "allowed_in": "Raman", "gruneisen_parameter": 1.9, "slope_cm-1_per_GPa": 7.3, "kinetic_energy_and_motion": "Se 67%, O 33%; shifts HSeO₃ groups"}, {"frequency_cm-1": 163, "symmetry": "Au", "allowed_in": "infrared", "gruneisen_parameter": 0.6, "slope_cm-1_per_GPa": 2.3, "kinetic_energy_and_motion": "O 73%; turns HSeO₃ groups"}, {"frequency_cm-1": 165, "symmetry": "Bu", "allowed_in": "infrared", "gruneisen_parameter": 2.4, "slope_cm-1_per_GPa": 9.6, "kinetic_energy_and_motion": "O 89%; turns HSeO₃ groups"}, {"frequency_cm-1": 169, "symmetry": "Bg", "allowed_in": "Raman", "gruneisen_parameter": 1.3, "slope_cm-1_per_GPa": 5.2, "kinetic_energy_and_motion": "O 70%, Se 29%; turns HSeO₃ groups"}, {"frequency_cm-1": 227, "symmetry": "Bg", "allowed_in": "Raman", "gruneisen_parameter": 0.76, "slope_cm-1_per_GPa": 4.2, "kinetic_energy_and_motion": "O 89%; turns HSeO₃ groups"}, {"frequency_cm-1": 229, "symmetry": "Ag", "allowed_in": "Raman", "gruneisen_parameter": 1.0, "slope_cm-1_per_GPa": 5.5, "kinetic_energy_and_motion": "O 78%, Se 22%; turns HSeO₃ groups"}, {"frequency_cm-1": 256, "symmetry": "Au", "allowed_in": "infrared", "gruneisen_parameter": 0.91, "slope_cm-1_per_GPa": 5.6, "kinetic_energy_and_motion": "Mg 72%, O 18%"}, {"frequency_cm-1": 258, "symmetry": "Ag", "allowed_in": "Raman", "gruneisen_parameter": 1.03, "slope_cm-1_per_GPa": 6.4, "kinetic_energy_and_motion": "O 95%; turns HSeO₃ groups"}, {"frequency_cm-1": 266, "symmetry": "Bu", "allowed_in": "infrared", "gruneisen_parameter": 1.25, "slope_cm-1_per_GPa": 8.0, "kinetic_energy_and_motion": "O 62%, Mg 19%, Se 17%; turns HSeO₃ groups"}, {"frequency_cm-1": 272, "symmetry": "Bu", "allowed_in": "infrared", "gruneisen_parameter": 0.37, "slope_cm-1_per_GPa": 2.4, "kinetic_energy_and_motion": "Mg 51%, O 39%"}, {"frequency_cm-1": 274, "symmetry": "Bg", "allowed_in": "Raman", "gruneisen_parameter": 1.12, "slope_cm-1_per_GPa": 7.4, "kinetic_energy_and_motion": "O 93%; turns HSeO₃ groups"}, {"frequency_cm-1": 279, "symmetry": "Au", "allowed_in": "infrared", "gruneisen_parameter": 0.83, "slope_cm-1_per_GPa": 5.6, "kinetic_energy_and_motion": "O 83%; bends HSeO₃ groups"}, {"frequency_cm-1": 298, "symmetry": "Au", "allowed_in": "infrared", "gruneisen_parameter": 0.74, "slope_cm-1_per_GPa": 5.3, "kinetic_energy_and_motion": "O 51%, Mg 44%"}, {"frequency_cm-1": 309, "symmetry": "Bu", "allowed_in": "infrared", "gruneisen_parameter": 0.85, "slope_cm-1_per_GPa": 6.3, "kinetic_energy_and_motion": "Mg 58%, O 37%"}, {"frequency_cm-1": 318, "symmetry": "Bu", "allowed_in": "infrared", "gruneisen_parameter": 0.98, "slope_cm-1_per_GPa": 7.5, "kinetic_energy_and_motion": "Mg 53%, O 39%"}, {"frequency_cm-1": 326, "symmetry": "Au", "allowed_in": "infrared", "gruneisen_parameter": 1.02, "slope_cm-1_per_GPa": 8.0, "kinetic_energy_and_motion": "Mg 70%, O 20%"}, {"frequency_cm-1": 345, "symmetry": "Ag", "allowed_in": "Raman", "gruneisen_parameter": 0.9, "slope_cm-1_per_GPa": 7.5, "kinetic_energy_and_motion": "O 90%; bends HSeO₃ groups"}, {"frequency_cm-1": 350, "symmetry": "Bg", "allowed_in": "Raman", "gruneisen_parameter": 1.0, "slope_cm-1_per_GPa": 8.4, "kinetic_energy_and_motion": "O 90%; bends HSeO₃ groups"}, {"frequency_cm-1": 378, "symmetry": "Ag", "allowed_in": "Raman", "gruneisen_parameter": 0.77, "slope_cm-1_per_GPa": 7.0, "kinetic_energy_and_motion": "O 92%; bends HSeO₃ groups"}, {"frequency_cm-1": 386, "symmetry": "Bg", "allowed_in": "Raman", "gruneisen_parameter": 0.83, "slope_cm-1_per_GPa": 7.7, "kinetic_energy_and_motion": "O 84%; bends HSeO₃ groups"}, {"frequency_cm-1": 415, "symmetry": "Bu", "allowed_in": "infrared", "gruneisen_parameter": 1.27, "slope_cm-1_per_GPa": 12.7, "kinetic_energy_and_motion": "O 46%, Mg 43%; stretches Mg–O"}, {"frequency_cm-1": 418, "symmetry": "Au", "allowed_in": "infrared", "gruneisen_parameter": 1.05, "slope_cm-1_per_GPa": 10.5, "kinetic_energy_and_motion": "O 73%, Mg 21%; bends HSeO₃ groups"}, {"frequency_cm-1": 431, "symmetry": "Bu", "allowed_in": "infrared", "gruneisen_parameter": 1.3, "slope_cm-1_per_GPa": 13.5, "kinetic_energy_and_motion": "O 83%; bends HSeO₃ groups"}, {"frequency_cm-1": 437, "symmetry": "Au", "allowed_in": "infrared", "gruneisen_parameter": 1.4, "slope_cm-1_per_GPa": 14.7, "kinetic_energy_and_motion": "O 66%, Mg 28%; stretches Mg–O"}, {"frequency_cm-1": 475, "symmetry": "Ag", "allowed_in": "Raman", "gruneisen_parameter": 0.57, "slope_cm-1_per_GPa": 6.5, "kinetic_energy_and_motion": "O 82%; bends HSeO₃ groups"}, {"frequency_cm-1": 481, "symmetry": "Bg", "allowed_in": "Raman", "gruneisen_parameter": 0.53, "slope_cm-1_per_GPa": 6.1, "kinetic_energy_and_motion": "O 85%; bends HSeO₃ groups"}, {"frequency_cm-1": 494, "symmetry": "Au", "allowed_in": "infrared", "gruneisen_parameter": 0.76, "slope_cm-1_per_GPa": 9.1, "kinetic_energy_and_motion": "O 66%, Mg 17%; bends HSeO₃ groups"}, {"frequency_cm-1": 500, "symmetry": "Bu", "allowed_in": "infrared", "gruneisen_parameter": 0.66, "slope_cm-1_per_GPa": 7.9, "kinetic_energy_and_motion": "O 65%, Mg 18%; bends HSeO₃ groups"}, {"frequency_cm-1": 575, "symmetry": "Ag", "allowed_in": "Raman", "gruneisen_parameter": 0.52, "slope_cm-1_per_GPa": 7.2, "kinetic_energy_and_motion": "O 80%, Se 17%; stretches Se–O"}, {"frequency_cm-1": 586, "symmetry": "Bg", "allowed_in": "Raman", "gruneisen_parameter": 0.5, "slope_cm-1_per_GPa": 7.0, "kinetic_energy_and_motion": "O 79%, Se 17%; stretches Se–O"}, {"frequency_cm-1": 587, "symmetry": "Bu", "allowed_in": "infrared", "gruneisen_parameter": 0.55, "slope_cm-1_per_GPa": 7.8, "kinetic_energy_and_motion": "O 79%, Se 17%; stretches Se–O"}, {"frequency_cm-1": 597, "symmetry": "Au", "allowed_in": "infrared", "gruneisen_parameter": 0.46, "slope_cm-1_per_GPa": 6.6, "kinetic_energy_and_motion": "O 77%, Se 18%; stretches Se–O"}, {"frequency_cm-1": 745, "symmetry": "Ag", "allowed_in": "Raman", "gruneisen_parameter": -0.01, "slope_cm-1_per_GPa": -0.1, "kinetic_energy_and_motion": "O 76%, Se 17%; stretches Se–O"}, {"frequency_cm-1": 754, "symmetry": "Bu", "allowed_in": "infrared", "gruneisen_parameter": -0.06, "slope_cm-1_per_GPa": -1.1, "kinetic_energy_and_motion": "O 76%, Se 18%; stretches Se–O antisymmetrically"}, {"frequency_cm-1": 772, "symmetry": "Au", "allowed_in": "infrared", "gruneisen_parameter": 0.31, "slope_cm-1_per_GPa": 5.7, "kinetic_energy_and_motion": "O 60%, H 26%; stretches Se–O"}, {"frequency_cm-1": 774, "symmetry": "Bg", "allowed_in": "Raman", "gruneisen_parameter": 0.05, "slope_cm-1_per_GPa": 0.9, "kinetic_energy_and_motion": "O 74%; stretches Se–O"}, {"frequency_cm-1": 858, "symmetry": "Bg", "allowed_in": "Raman", "gruneisen_parameter": 1.07, "slope_cm-1_per_GPa": 22.1, "kinetic_energy_and_motion": "H 81%, O 17%; bends HSeO₃ groups"}, {"frequency_cm-1": 858, "symmetry": "Ag", "allowed_in": "Raman", "gruneisen_parameter": 1.16, "slope_cm-1_per_GPa": 23.9, "kinetic_energy_and_motion": "H 88%; bends HSeO₃ groups"}, {"frequency_cm-1": 869, "symmetry": "Bu", "allowed_in": "infrared", "gruneisen_parameter": 1.24, "slope_cm-1_per_GPa": 26.0, "kinetic_energy_and_motion": "H 87%; bends HSeO₃ groups"}, {"frequency_cm-1": 870, "symmetry": "Au", "allowed_in": "infrared", "gruneisen_parameter": 0.09, "slope_cm-1_per_GPa": 1.8, "kinetic_energy_and_motion": "O 86%; stretches Se–O"}, {"frequency_cm-1": 871, "symmetry": "Ag", "allowed_in": "Raman", "gruneisen_parameter": 0.06, "slope_cm-1_per_GPa": 1.2, "kinetic_energy_and_motion": "O 88%; stretches Se–O"}, {"frequency_cm-1": 889, "symmetry": "Bu", "allowed_in": "infrared", "gruneisen_parameter": 0.13, "slope_cm-1_per_GPa": 2.8, "kinetic_energy_and_motion": "O 86%; stretches Se–O"}, {"frequency_cm-1": 895, "symmetry": "Au", "allowed_in": "infrared", "gruneisen_parameter": 0.96, "slope_cm-1_per_GPa": 20.6, "kinetic_energy_and_motion": "H 69%, O 27%; bends HSeO₃ groups"}, {"frequency_cm-1": 922, "symmetry": "Bg", "allowed_in": "Raman", "gruneisen_parameter": 0.12, "slope_cm-1_per_GPa": 2.6, "kinetic_energy_and_motion": "O 84%; stretches Se–O"}, {"frequency_cm-1": 1247, "symmetry": "Au", "allowed_in": "infrared", "gruneisen_parameter": 0.35, "slope_cm-1_per_GPa": 10.4, "kinetic_energy_and_motion": "H 94%; bends HSeO₃ groups"}, {"frequency_cm-1": 1248, "symmetry": "Bu", "allowed_in": "infrared", "gruneisen_parameter": 0.35, "slope_cm-1_per_GPa": 10.5, "kinetic_energy_and_motion": "H 94%; bends HSeO₃ groups"}, {"frequency_cm-1": 1292, "symmetry": "Bg", "allowed_in": "Raman", "gruneisen_parameter": 0.39, "slope_cm-1_per_GPa": 12.1, "kinetic_energy_and_motion": "H 94%; bends HSeO₃ groups"}, {"frequency_cm-1": 1295, "symmetry": "Ag", "allowed_in": "Raman", "gruneisen_parameter": 0.39, "slope_cm-1_per_GPa": 12.0, "kinetic_energy_and_motion": "H 94%; bends HSeO₃ groups"}, {"frequency_cm-1": 2861, "symmetry": "Ag", "allowed_in": "Raman", "gruneisen_parameter": -0.96, "slope_cm-1_per_GPa": -66.0, "kinetic_energy_and_motion": "H 93%; stretches O–H"}, {"frequency_cm-1": 2863, "symmetry": "Bg", "allowed_in": "Raman", "gruneisen_parameter": -0.95, "slope_cm-1_per_GPa": -65.6, "kinetic_energy_and_motion": "H 93%; stretches O–H"}, {"frequency_cm-1": 2911, "symmetry": "Bu", "allowed_in": "infrared", "gruneisen_parameter": -0.9, "slope_cm-1_per_GPa": -62.7, "kinetic_energy_and_motion": "H 93%; stretches O–H"}, {"frequency_cm-1": 2946, "symmetry": "Au", "allowed_in": "infrared", "gruneisen_parameter": -0.82, "slope_cm-1_per_GPa": -58.4, "kinetic_energy_and_motion": "H 93%; stretches O–H"}], "bulk_modulus_GPa": 42, "percent_change_of_axes_for_1_percent_of_volume": {"a": 0.3, "b": 0.47, "c": 0.24}}, "structure": {"cell": {"a": 5.575, "b": 5.26, "c": 10.551, "beta": 120.91}, "sites": [["Mg", "2a", 0, 0, 0], ["H", "4e", 0.2965, 0.0394, 0.5273], ["Se", "4e", 0.3226, 0.6825, 0.3349], ["O", "4e", 0.1747, 0.5751, 0.7203], ["O", "4e", 0.2572, 0.7474, 0.4714], ["O", "4e", 0.314, 0.2166, 0.5675]], "relaxed_in": "r²SCAN", "starting_structure": "a measured one from the Crystallography Open Database"}, "ground_state": {"method": "r²SCAN", "program": "dft", "energy_above_hull_meV_per_atom": 0, "magnetic_order": "none"}, "notes_on_the_results": {"notes": ["A separate calculation of its harmonic spectrum, by frozen waves, found no imaginary mode at its own wavevectors."]}, "run_times": {"this_property": ["r²SCAN relaxation in a fixed cell, 9 runs (22 atoms, 150 k-points): from 14 s (2 steps) to 41 s (7 steps) on 16 vCPUs (AMD EPYC), summing to 3.9 min.", "r²SCAN DFPT Γ-point phonons with their ground state, 3 runs (22 atoms, 36 k-points): 52 to 56 s each on 16 vCPUs (Intel Xeon), summing to 2.7 min.", "Together these used 1.8 vCPU-hours."]}}